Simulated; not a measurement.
{"formula": "Pt5Zn2Ga", "space_group": "Pbam", "property": "Bader charges", "method": {"name": "r²SCAN, with Bader's analysis of the density", "program": "our DFT code", "known_error": "In our tests on over 100 crystals, our DFT code's and VASP's mean charges of an element differed by 0.01 e in the median, and by about 0.3 e at most, in perchlorates, where our DFT code's match a calculation with all the electrons."}, "notes": ["Sites are numbered by element in the order of the structure's list, and are given only where an element's atoms differ by 0.05 e or more.", "A Bader charge is not an oxidation state: in a salt it's usually smaller, and in an alloy it also counts how the atoms share the space.", "Our own script averages the atoms' charges, and gives any maximum of the density on a bond between two like atoms of a non-metal or metalloid to those atoms.", "Electrons between the atoms, as in an electride, count as an atom's unless the density has a maximum there.", "The values leave out spin–orbit coupling."], "values": {"mean_charges_e": {"Pt": -0.48, "Zn": 0.76, "Ga": 0.89}, "charges_of_unlike_sites_e": {"Pt1": -0.48, "Pt2": -0.45, "Pt3": -0.52}, "mean_basin_volumes_Å3": {"Pt": 17.4, "Zn": 9.8, "Ga": 10.1}}, "structure": {"cell": {"a": 5.456, "b": 10.687, "c": 4.004}, "sites": [["Pt", "2a", 0, 0, 0], ["Pt", "4g", 0.0634, 0.2615, 0], ["Pt", "4h", 0.2004, 0.6081, 0.5], ["Zn", "4h", 0.1833, 0.86, 0.5], ["Ga", "2c", 0, 0.5, 0]], "relaxed_in": "r²SCAN", "starting_structure": "a calculated one from the Alexandria database"}, "ground_state": {"method": "r²SCAN", "program": "our DFT code", "energy_above_hull_meV_per_atom": 0, "magnetic_order": "none"}, "run_times": {"this_property": ["Our DFT code, r²SCAN single point with Bader charges (16 atoms, 378 k-points): 16 s on 16 vCPUs (AMD EPYC)."]}}